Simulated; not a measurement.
{"formula": "La4GaSe2S", "space_group": "P2/m", "property": "Bader charges", "method": {"name": "r²SCAN+rVV10, with Bader's analysis of the density", "program": "our DFT code", "known_error": "In our tests on over 100 crystals, our DFT code's and VASP's mean charges of an element differed by 0.01 e in the median, and by about 0.3 e at most, in perchlorates, where our DFT code's match a calculation with all the electrons."}, "notes": ["Sites are numbered by element in the order of the structure's list, and are given only where an element's atoms differ by 0.05 e or more.", "A Bader charge is not an oxidation state: in a salt it's usually smaller, and in an alloy it also counts how the atoms share the space.", "Our own script averages the atoms' charges, and gives any maximum of the density on a bond between two like atoms of a non-metal or metalloid to those atoms.", "Electrons between the atoms, as in an electride, count as an atom's unless the density has a maximum there."], "values": {"mean_charges_e": {"La": 1.54, "Ga": -1.76, "Se": -1.44, "S": -1.52}, "charges_of_unlike_sites_e": {"La1": 1.58, "La2": 1.5}, "mean_basin_volumes_Å3": {"La": 23.9, "Ga": 34.7, "Se": 33.3, "S": 29.7}}, "structure": {"cell": {"a": 7.46, "b": 4.262, "c": 7.533, "beta": 109.08}, "sites": [["La", "2m", 0.2535, 0, 0.7607], ["La", "2n", 0.2509, 0.5, 0.2451], ["Ga", "1a", 0, 0, 0], ["Se", "1f", 0, 0.5, 0.5], ["Se", "1g", 0.5, 0, 0.5], ["S", "1e", 0.5, 0.5, 0]], "relaxed_in": "r²SCAN+rVV10", "starting_structure": "a calculated one from the Alexandria database"}, "ground_state": {"method": "r²SCAN+rVV10", "program": "our DFT code", "energy_above_hull_meV_per_atom": 44, "magnetic_order": "none"}, "run_times": {"this_property": ["Our DFT code, r²SCAN+rVV10 single point with Bader charges (8 atoms, 384 k-points): 13 s on 16 vCPUs (AMD EPYC)."]}}